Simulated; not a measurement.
{"formula": "C18H4F10O6", "space_group": "Aea2", "property": "orbital make-up of the electronic states", "method": {"name": "r²SCAN+rVV10, with Löwdin's projections of the states", "program": "our DFT code", "known_error": "In our tests on 61 crystals, our DFT code and VASP agreed within 0.05 eV on a centre and 1 point on a share nine times in ten, but another choice of orbitals often changes a share by 10 to 60% of itself, and typically moves a centre by 0.1 eV, or by 0.3 for an early metal's d and 0.7 for a metal's p."}, "notes": ["Our DFT code projects the states on free atoms' orbitals, made orthogonal by Löwdin's method, and our own script averages over energy, so counts and shares are approximate.", "A shell's centre is the mean energy of the middle 80% of its filled states, over all its element's atoms, and its marks are the means around their 10% and 90% points. Its count includes its share of the bonds, so a formally empty shell has one too.", "Energies are from the valence-band top, and states are counted down to −12 eV. A shell may have gaps between its marks, so its centre is a mean and needn't be a level. Weight in a distant band can pull a mark far out, and the centre too.", "The shares of the highest filled and the lowest empty state are means over any states that are degenerate with them. Those within 0.3 eV can differ, since a flatter band nearby can outweigh that state.", "The remaining notes are on the crystal's structure and ground state.", "In a crystal of molecules, the gap in r²SCAN+rVV10 was typically 35 to 45% narrower than by G₀W₀ in our tests."], "caution": "Some of these results are doubtful; see the notes after them.", "structure": {"cell": {"a": 16.019, "b": 9.753, "c": 10.861}, "sites": [["C", "8b", 0.0126, 0.0582, -0.0064], ["C", "8b", 0.0463, 0.195, 0], ["C", "8b", 0.0959, 0.2046, 0.2014], ["C", "8b", 0.1328, 0.0945, 0.5851], ["C", "8b", 0.1345, 0.0931, 0.4574], ["C", "8b", 0.1597, 0.2099, 0.6484], ["C", "8b", 0.1616, 0.2075, 0.3924], ["C", "8b", 0.1863, 0.3247, 0.5844], ["C", "8b", 0.1866, 0.3235, 0.4567], ["H", "8b", -0.0006, 0.2679, 0.0316], ["H", "8b", 0.0704, 0.2291, 0.912], ["O", "8b", 0.0271, 0.2085, 0.2452], ["O", "8b", 0.1172, 0.2002, 0.0838], ["O", "8b", 0.1686, 0.2058, 0.2666], ["F", "8b", 0.1046, 0.4864, 0.1474], ["F", "8b", 0.1091, 0.4819, 0.8972], ["F", "8b", 0.1596, 0.2101, 0.7705], ["F", "8b", 0.2103, 0.4351, 0.3959], ["F", "8b", 0.2107, 0.4357, 0.6455]], "relaxed_in": "r²SCAN+rVV10", "starting_structure": "a measured one from the Crystallography Open Database"}, "values": {"filled_shells": {"C 2p": {"electrons_per_atom": 2.3, "centre_eV": -5.48, "lower_mark_eV": -10.0, "upper_mark_eV": -0.4}, "H 1s": {"electrons_per_atom": 0.6, "centre_eV": -5.29, "lower_mark_eV": -9.3, "upper_mark_eV": -1.4}, "O 2p": {"electrons_per_atom": 4.4, "centre_eV": -4.21, "lower_mark_eV": -8.5, "upper_mark_eV": -1.4}, "F 2p": {"electrons_per_atom": 5.2, "centre_eV": -5.98, "lower_mark_eV": -9.2, "upper_mark_eV": -3.2}}, "shares_within_0.3_eV_of_the_valence_band_top_percent": {"C 2p": 73, "F 2p": 21, "O 2p": 4, "the rest": 2}, "shares_within_0.3_eV_of_the_conduction_band_bottom_percent": {"C 2p": 35, "F 2p": 15, "H 1s": 4, "O 2p": 2, "the rest": 44}, "shares_of_the_highest_filled_state_percent": {"C 2p": 75, "F 2p": 21, "O 2p": 2, "H 1s": 1, "the rest": 2}, "shares_of_the_lowest_empty_state_percent": {"C 2p": 33, "F 2p": 14, "H 1s": 5, "O 2p": 2, "the rest": 45}}, "ground_state": {"method": "r²SCAN+rVV10", "program": "our DFT code", "energy_above_hull_meV_per_atom": 387, "magnetic_order": "none"}, "notes_on_the_results": {"notes": ["What a shell has below the lowest energy that is counted, as in the 2s bands of N, O and F, is left out, so its count can be short. That limit may run through a band here, so the marks and centres of C 2p may depend on it.", "The rest of the states lies in shells that aren't named, such as most elements' outer s, or in no orbital, as between the atoms. At the conduction-band bottom it is so large that the named shells are a poor description."]}, "run_times": {"this_property": ["Our DFT code, r²SCAN+rVV10 single point with density of states (76 atoms, 48 k-points, 256-point k-mesh for the density of states): 11 min on 16 vCPUs (Intel Xeon)."]}}